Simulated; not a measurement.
{"what": "The passage of one Sn atom through monolayer 1T-HfSe₂ with no defect.", "series": ["Metals through monolayer 1T-HfSe₂ with no defect (the metal changes)", "Sn through openings in monolayer 1T-HfSe₂ (the opening changes)", "Sn through sheets with no defect (the sheet changes)"], "method": "Plane-wave PAW DFT in our DFT code, with a smooth cutoff about 450 eV, Gaussian smearing of 0.01 eV, a dipole correction and a search for lower electronic states at each minimum and top. Structures, and every value that names no other method, are from r²SCAN+rVV10 on Γ alone, at its own lattice constant. The values of HSE06+rVV10, rev-vdW-DF2, RPBE are single points at those structures, and not their own minima or saddles. HSE06's rVV10 has our DFT code's own fitted damping. RPBE has no dispersion. Each value under energies includes the change that r²SCAN+rVV10 gave on a Γ-centred 3×3 k-mesh. The periodic cell is neutral, with one guest, and the sheet free-standing, with no substrate, metal film or field. Energies are static, with no zero-point or thermal terms, and with collinear spin and no spin–orbit coupling.", "search": "The learned potential PET-MAD-S 1.6 proposed the structures: it dropped the atom on up to ten spots of each face (or of one, where they're alike) and put it at 16 random places in the sheet, all within 2.5 Å of the cell's middle, and relaxed 5 ways through, of which 1 had its minima relaxed in DFT. The minima and tops given here were then relaxed in r²SCAN+rVV10, with every atom free and the cell fixed, the tops by a climbing elastic band. The atom was also dropped on any of the usual sites that those lacked in r²SCAN+rVV10 itself. The path is the lowest over all those hops, which may be joined through copies by symmetry. Hops that looked far lower than the highest weren't climbed. No path was tried on which the atom stays behind in place of one of the sheet's, so a lower route may exist. The landings and the path were chosen on the coarser k-mesh. In choosing the deepest minimum, one more within 0.15 eV of the lowest was also compared on the finer one.", "lab_check": "The barriers are unchecked, as we found no measured one for a metal's passage through a known opening. Against related measurements, mostly on supported sheets or bulk crystals, r²SCAN+rVV10 missed two of our marks. Taking a top under the free atom's energy plus 0.3 eV as passable, it gave 4 of 5 reported outcomes (3 of them inferred with DFT's help), but not the only one that was blocked, Au at bilayer silica. For K on graphene it gave a binding 46% (0.46 eV) stronger, and a height just over 7% lower, than those on graphite, against marks of 25% and 7%. It met our marks on 6 bond lengths in graphene's holes (1.2% off on average; 4 are EXAFS fits of N-doped carbon powders) and on adatoms' sites and magnetism (5 of 6 right, but not Co's site).", "known_errors": "The search can miss a lower path or minimum. A second one, with other random starts and twice the effort, moved 5 of 58 random cases' barriers by over 0.1 eV: one down by 0.4 eV (53%), and four up by 8 to 14%. Another learned potential led DFT to a barrier over 0.1 eV lower in 2 of 27 (by 4 to 5%), and to such a deeper minimum in 1 of 28 (by 7% of its binding). Cells about twice as large moved 10 barriers by 0.05 eV on average (1.5% of their mean, but 45% of the smallest), and their binding energies by up to 7%, though the cases that depend most on the k-mesh weren't among them. In 4 cases VASP, on the same structures, differed by up to 0.02 eV in the barrier (at most 8%) and up to 0.13 eV in the binding energy (29% of that one).", "definitions": "A minimum counts if the guest has pulled none of the sheet's atoms from its place, or else only where no other was found. A landing is the lowest such one that an atom dropped from that side relaxed into, which can lie within the sheet, or at which the proposed paths stopped at over 2.1 Å from the middle on that side, if the way from there has the same top. A barrier is the path's top over that landing, so it leaves out the energy to get away again afterwards. The binding energy is the free atom's and the empty sheet's, less that of the deepest minimum that counts, which needn't lie on the path. A height is over the sheet's middle plane, as that lies about the atom. The solid metal is β-Sn.", "doubts": ["Some of these results are doubtful; see the notes after them."], "empty_sheet": {"cell": "Hf16Se32", "unstrained_lattice_constant_A": 3.755, "faces_are_alike": true, "widest_straight_channel_radius_to_the_nuclei_A": 1.24, "cell_moment_muB": {"r²SCAN+rVV10": 0.0, "HSE06+rVV10": 0.0, "rev-vdW-DF2": 0.0, "RPBE": 0.0}, "highest_filled_and_lowest_empty_level_from_the_upper_vacuum_eV": {"r²SCAN+rVV10": [-5.88, -4.96], "HSE06+rVV10": [-6.13, -4.84]}}, "free_atom_moment_muB": {"r²SCAN+rVV10": 2.0, "HSE06+rVV10": 2.0, "rev-vdW-DF2": 2.0, "RPBE": 2.0}, "outcome": "In r²SCAN+rVV10 the cell's moment is 2 μB at the upper landing and 0 at the top, so the barrier assumes that the spin changes freely on the way.", "energies": {"barrier_from_above_eV": {"r²SCAN+rVV10": 3.5, "HSE06+rVV10": 3.41, "rev-vdW-DF2": 3.26, "RPBE": 3.17}, "binding_energy_eV": {"r²SCAN+rVV10": 1.94, "HSE06+rVV10": 1.96, "rev-vdW-DF2": 2.24, "RPBE": 1.62}, "top_over_the_free_atom_eV": {"r²SCAN+rVV10": 1.56, "HSE06+rVV10": 1.45, "rev-vdW-DF2": 1.01, "RPBE": 1.55}, "deepest_minimum_over_the_solid_metal_eV": {"r²SCAN+rVV10": 1.45}, "top_over_the_solid_metal_eV": {"r²SCAN+rVV10": 4.95}}, "agreement": {"barrier_from_above": "The 4 functionals span 0.33 eV (9% of r²SCAN+rVV10's value), and agree on the sign.", "binding_energy": "The 4 functionals span 0.62 eV (32% of r²SCAN+rVV10's value), and agree on the sign.", "top_over_the_free_atom": "The 4 functionals span 0.55 eV (35% of r²SCAN+rVV10's value), and agree on the sign."}, "rates": {"about": "log₁₀ of the passages a second of an atom at the upper landing, by Arrhenius's law with an assumed, and not calculated, attempt frequency of 10¹³ per second. It leaves out getting away on the far side, and the atom's leaving by easier ways.", "at_100_C": {"r²SCAN+rVV10": -34.3, "HSE06+rVV10": -33.1, "rev-vdW-DF2": -31.0, "RPBE": -29.8, "spread_in_decades": 4.5}, "at_400_C": {"r²SCAN+rVV10": -13.2, "HSE06+rVV10": -12.5, "rev-vdW-DF2": -11.4, "RPBE": -10.7, "spread_in_decades": 2.5}}, "landing_from_above": {"height_A": 3.27, "nearest_neighbours_A": {"Se": [2.71, 2.71, 2.72], "Hf": [3.35]}, "guest_hirshfeld_moment_muB": 0.04, "guest_bader_charge_e": 0.96, "largest_move_of_a_sheet_atom_A": 0.2, "cell_moment_muB": {"r²SCAN+rVV10": 2.0, "HSE06+rVV10": 2.0, "rev-vdW-DF2": 2.0, "RPBE": 2.0}, "about_the_moments": "On the finer k-mesh r²SCAN+rVV10 gives the cell 0.0 μB, so these moments, and the splitting of any levels, come partly from the coarser one.", "highest_filled_and_lowest_empty_level_from_the_upper_vacuum_eV": {"r²SCAN+rVV10": [-4.62, -4.55], "HSE06+rVV10": [-4.65, -4.42]}}, "top_of_the_path": {"height_A": -0.15, "nearest_neighbours_A": {"Hf": [2.75, 2.75]}, "guest_hirshfeld_moment_muB": 0.0, "guest_bader_charge_e": 0.19, "sheet_bonds_opened": ["Hf–Se from 2.67 to 4.80 Å", "Hf–Se from 2.67 to 5.07 Å", "Hf–Se from 2.67 to 3.38 Å", "Hf–Se from 2.67 to 4.32 Å"], "largest_move_of_a_sheet_atom_A": 1.51, "cell_moment_muB": {"r²SCAN+rVV10": 0.0, "HSE06+rVV10": 0.0, "rev-vdW-DF2": 0.0, "RPBE": 0.0}, "highest_filled_and_lowest_empty_level_from_the_upper_vacuum_eV": {"r²SCAN+rVV10": [-5.72, -4.91], "HSE06+rVV10": [-5.96, -4.8]}, "energy_of_bending_the_sheet_alone_eV": 4.14}, "path": {"about": "From above to below, in r²SCAN+rVV10, without the finer mesh. Energies count from the landing from above, and the images' include the smearing's entropy.", "steps": [{"minimum_eV": 0.0, "height_A": 3.27, "nearest_neighbours_A": {"Se": [2.71, 2.71, 2.72], "Hf": [3.35]}}, {"hop": "climbed", "top_eV": 3.07, "images_height_A": [3.27, 2.6, 3.04, 2.03, 0.71, -0.15, -1.46, -2.54, -3.27], "images_eV": [0.0, 1.71, 1.33, 2.22, 3.02, 3.07, 2.67, 1.69, 0.0], "images_cell_moment_muB": [2.0, 0.0, 0.0, 0.0, 0.0, 0.0, 0.0, 0.0, 2.0], "its_dips_relaxed": [{"minimum_eV": 0.0, "height_A": 3.15, "nearest_neighbours_A": {"Se": [2.74, 2.74, 2.74], "Hf": [3.17]}}]}, {"minimum_eV": 0.0, "height_A": -3.27, "nearest_neighbours_A": {"Se": [2.71, 2.71, 2.72], "Hf": [3.35]}}]}, "structures": {"about": "Cartesian positions in Å, from r²SCAN+rVV10, of the guest and of 24 of the sheet's atoms about its way.", "cell": [[15.019, 0.0, 0.0], [-7.51, 13.007, 0.0], [0.0, 0.0, 17.0]], "empty": ["Hf -0.94 1.63 0.00", "Se 0.94 0.54 1.56", "Se -0.94 -0.54 -1.55", "Se -0.94 3.79 1.56", "Se -2.82 2.71 -1.56", "Hf 0.94 -1.63 0.00", "Se 2.82 -2.71 1.55", "Se 0.94 -3.79 -1.56", "Hf 2.81 1.63 0.00", "Se 4.69 0.54 1.56", "Se 2.82 -0.54 -1.56", "Hf 0.94 4.88 0.00", "Se 2.82 3.79 1.55", "Se 0.94 2.71 -1.56", "Hf 4.69 -1.62 0.00", "Se 4.69 2.71 -1.56", "Se -4.69 -2.71 1.56", "Hf -4.69 1.62 0.00", "Se -2.82 0.54 1.56", "Se -4.69 -0.54 -1.56", "Hf -0.94 -4.88 0.00", "Hf -2.82 -1.62 0.00", "Se -0.94 -2.71 1.56", "Se -2.82 -3.79 -1.55"], "landing_from_above": ["Sn -0.94 1.63 3.15", "Hf -0.94 1.62 -0.20", "Se 0.95 0.53 1.54", "Se -0.94 -0.57 -1.61", "Se -0.93 3.81 1.54", "Se -2.85 2.73 -1.59", "Hf 0.93 -1.72 -0.05", "Se 2.80 -2.70 1.57", "Se 0.92 -3.84 -1.55", "Hf 2.89 1.68 -0.05", "Se 4.68 0.55 1.57", "Se 2.78 -0.52 -1.53", "Hf 1.03 4.92 -0.06", "Se 2.80 3.78 1.58", "Se 0.96 2.72 -1.62", "Hf 4.70 -1.63 0.00", "Se 4.73 2.75 -1.55", "Se -4.68 -2.70 1.56", "Hf -4.77 1.68 -0.04", "Se -2.82 0.53 1.54", "Se -4.67 -0.52 -1.54", "Hf -0.94 -4.91 0.07", "Hf -2.80 -1.72 -0.05", "Se -0.94 -2.69 1.58", "Se -2.80 -3.84 -1.56"], "top_of_the_path": ["Sn -0.04 -0.15 -0.14", "Hf -1.17 2.06 -1.30", "Se 1.33 0.36 2.42", "Se -1.40 -0.31 -2.59", "Se -0.98 3.52 0.89", "Se -3.33 3.12 -2.21", "Hf 1.16 -2.07 1.42", "Se 3.39 -3.08 2.20", "Se 0.95 -3.57 -0.78", "Hf 2.85 1.44 0.60", "Se 4.89 0.53 1.86", "Se 2.68 -0.64 -0.94", "Hf 0.96 4.85 -0.35", "Se 2.59 3.91 1.55", "Se 1.15 2.83 -1.98", "Hf 4.76 -1.71 0.34", "Se 4.54 2.61 -1.28", "Se -4.49 -2.47 1.16", "Hf -4.80 1.76 -0.44", "Se -2.69 0.57 0.72", "Se -5.10 -0.44 -2.07", "Hf -0.90 -4.88 0.56", "Hf -3.08 -1.40 -0.92", "Se -0.89 -3.06 2.41", "Se -2.51 -3.91 -1.45"]}, "notes_on_the_results": {"doubts": ["The finer k-mesh moved r²SCAN+rVV10's binding energy from 2.24 to 1.94 eV, so it probably depends on the cell's size too. On that mesh the guest leaves a band partly filled, which at this coverage costs an energy that a lone atom wouldn't pay.", "The finer k-mesh moved r²SCAN+rVV10's barrier from 3.07 to 3.50 eV, so it probably depends on the cell's size too. On that mesh the guest leaves a band partly filled, which at this coverage costs an energy that a lone atom wouldn't pay."]}, "run_times": ["relaxation with r²SCAN+rVV10 in our DFT code (3 atoms): 8 s on 8 vCPUs (AMD EPYC).", "starting structures, relaxed by the learned potential PET-MAD-S 1.6 (48 atoms): 27 s on 4 vCPUs (AMD EPYC).", "r²SCAN+rVV10 relaxations in our DFT code, with searches for lower electronic states, 7 runs (48 to 49 atoms): 54 to 688 s each on 16 vCPUs (AMD EPYC, AMD EPYC 9755, Intel Xeon).", "a search for resting places and paths, by the learned potential PET-MAD-S 1.6 (49 atoms): 476 s on 8 vCPUs (Intel Xeon).", "r²SCAN+rVV10 climbing elastic band in our DFT code, with a search for lower electronic states at its top (49 atoms): 1,506 s on 16 vCPUs (AMD EPYC).", "single points in our DFT code, with searches for lower electronic states, by r²SCAN+rVV10, rev-vdW-DF2, RPBE, 5 runs (1 to 49 atoms): 136 to 1,323 s each on 16 vCPUs (AMD EPYC, AMD EPYC 9755, Intel Xeon).", "HSE06+rVV10 single point in our DFT code, started from r²SCAN+rVV10's, with searches for lower electronic states, 2 runs (49 atoms): 28 to 68 s each on one H100.", "single points in our DFT code, with searches for lower electronic states, by r²SCAN+rVV10 (48 atoms): 65 s on 16 vCPUs (AMD EPYC).", "HSE06+rVV10 single point in our DFT code, started from r²SCAN+rVV10's, with searches for lower electronic states, 2 runs (1 to 48 atoms): 23 to 27 s each on one H200.", "r²SCAN+rVV10 relaxation of the solid metal in our DFT code (2 atoms): 20 s on 8 vCPUs (AMD EPYC)."]}